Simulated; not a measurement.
{"formula": "Tl3Y2AcSe6", "space_group": "C2/m", "property": "orbital make-up of the electronic states", "method": {"name": "r²SCAN+rVV10, with Löwdin's projections of the states", "program": "our DFT code", "known_error": "In our tests on 61 crystals, our DFT code and VASP agreed within 0.05 eV on a centre and 1 point on a share nine times in ten, but another choice of orbitals often changes a share by 10 to 60% of itself, and typically moves a centre by 0.1 eV, or by 0.3 for an early metal's d and 0.7 for a metal's p."}, "notes": ["Our DFT code projects the states on free atoms' orbitals, made orthogonal by Löwdin's method, and our own script averages over energy, so counts and shares are approximate.", "A shell's centre is the mean energy of the middle 80% of its filled states, over all its element's atoms, and its marks are the means around their 10% and 90% points. Its count includes its share of the bonds, so a formally empty shell has one too.", "Energies are from the valence-band top, and states are counted down to −12 eV, or −17 for Tl 6s, Tl 6p, Y 4d, Ac 6d and Se 4p. A shell may have gaps between its marks, so its centre is a mean and needn't be a level. Weight in a distant band can pull a mark far out, and the centre too.", "The shares of the highest filled and the lowest empty state are means over any states that are degenerate with them. Those within 0.3 eV can differ, since a flatter band nearby can outweigh that state.", "The rest of the states lies in shells that aren't named, such as most elements' outer s, or in no orbital, as between the atoms. Most metals' empty p shells aren't projected on, so their neighbours' counts and shares take in part of that weight.", "The d shells of Y and Ac are wide enough to take in part of the neighbours' states, so their weight in the filled states can be too high.", "The f shell of Ac is empty in the free atom, so its count is mixed in from other states, and its weight in the filled states depends much on the projection.", "These states are calculated without spin–orbit coupling, which would split Se 4p and Tl 6p.", "The remaining notes are on the crystal's structure and ground state.", "The gap in r²SCAN+rVV10 is typically 20 to 30% too narrow, by our tests."], "values": {"filled_shells": {"Tl 6s": {"electrons_per_atom": 1.9, "centre_eV": -4.78, "lower_mark_eV": -6.1, "upper_mark_eV": -1.3}, "Tl 6p": {"electrons_per_atom": 0.9, "centre_eV": null, "lower_mark_eV": null, "upper_mark_eV": -1.9}, "Y 4d": {"electrons_per_atom": 1.7, "centre_eV": null, "lower_mark_eV": null, "upper_mark_eV": -1.6}, "Ac 6d": {"electrons_per_atom": 1.8, "centre_eV": null, "lower_mark_eV": null, "upper_mark_eV": -1.6}, "Ac 5f": {"electrons_per_atom": 0.4, "centre_eV": -2.36, "lower_mark_eV": -4.8, "upper_mark_eV": -1.1}, "Se 4p": {"electrons_per_atom": 4.6, "centre_eV": -2.43, "lower_mark_eV": -4.1, "upper_mark_eV": -1.3}}, "shares_within_0.3_eV_of_the_valence_band_top_percent": {"Se 4p": 72, "Tl 6s": 20, "Ac 5f": 3, "Tl 6p": 1, "Y 4d": 1, "the rest": 2}, "shares_within_0.3_eV_of_the_conduction_band_bottom_percent": {"Y 4d": 43, "Ac 6d": 22, "Tl 6p": 13, "Se 4p": 10, "Ac 5f": 1, "the rest": 10}, "shares_of_the_highest_filled_state_percent": {"Se 4p": 74, "Tl 6s": 21, "Ac 5f": 3, "the rest": 2}, "shares_of_the_lowest_empty_state_percent": {"Y 4d": 51, "Ac 6d": 27, "Se 4p": 9, "Tl 6p": 2, "the rest": 10}}, "structure": {"cell": {"a": 7.417, "b": 12.813, "c": 8.038, "beta": 107.84}, "sites": [["Tl", "2a", 0, 0, 0], ["Tl", "4g", 0, 0.3376, 0], ["Y", "4h", 0, 0.1668, 0.5], ["Ac", "2d", 0, 0.5, 0.5], ["Se", "4i", 0.2154, 0, 0.7074], ["Se", "8j", 0.2478, 0.3231, 0.7128]], "relaxed_in": "r²SCAN+rVV10", "starting_structure": "a calculated one from the Alexandria database"}, "ground_state": {"method": "r²SCAN+rVV10", "program": "our DFT code", "energy_above_hull_meV_per_atom": 22, "magnetic_order": "none"}, "notes_on_the_results": {"notes": ["Part of Tl 6p lies far down, among the s bands, which pull its lower mark down to −12.6 eV, and can pull its centre too, which comes out at −4.51 eV, so neither is given as a value.", "Part of Y 4d lies far down, among the s bands, which pull its lower mark down to −11.3 eV, and can pull its centre too, which comes out at −3.37 eV, so neither is given as a value.", "Part of Ac 6d lies far down, among the s bands, which pull its lower mark down to −12.7 eV, and can pull its centre too, which comes out at −4.12 eV, so neither is given as a value."]}, "run_times": {"this_property": ["Our DFT code, r²SCAN+rVV10 single point with density of states (12 atoms, 4×4×4 k-mesh, 648-point k-mesh for the density of states): 62 s on 16 vCPUs (Intel Xeon)."]}}